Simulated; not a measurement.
{"formula": "MgZrIrIn", "space_group": "F-43m", "property": "point defect", "of": {"defect": "Mg vacancy"}, "method": {"name": "r²SCAN supercell at one k-point, searched from several starting structures in PBEsol, corrected for its size, and set against HSE06's band edges", "program": "VASP 6.6.1, with our DFT code for the band edges and the permittivity, and pydefect 0.10.1 for the correction"}, "notes": ["Charges from +2 to −2 were calculated, in a supercell of 52 atoms whose images lie 10.4 Å apart. There, at one mean-value k-point, away from Γ, VASP relaxed eight defect structures with PBEsol, and then, with r²SCAN, the best at each charge that the defect held. A relaxation stops, often at its first step in the second functional, once it is predicted to gain under 4 meV more in the first or 8 meV in the second, and that gain is counted. One that runs out of steps may have up to 50 meV left. The size correction (after Kumagai and Oba) uses a static permittivity of 36.", "The remaining notes are on the crystal's structure and ground state.", "In an intermetallic compound, boride, carbide or silicide of a transition metal, the gap in r²SCAN can be too wide as well as too narrow."], "caution": "Some of these results are doubtful; see the notes after them.", "values": {"host_band_gap_eV": 1.1, "stable_charges": [-1, -2], "further_charges_may_be_stable": true, "transition_levels": [{"charges": "-1/-2", "above_valence_band_eV": null, "below_conduction_band_eV": null}], "formation_energy_with_fermi_level_at_valence_band_top_eV": {"-1": null, "-2": 0.61}, "formation_energy_with_fermi_level_in_mid_gap_eV": -0.5, "growth_for_these_energies": {"favours_the_defect": "most", "chemical_potentials_from_elements_at_0_K_eV": {"Mg": -0.07}, "in_equilibrium_with": ["the phases into which the crystal would decompose, in its place", "solid Mg₄₄Ir₇ from the Materials Project", "solid Mg₆IrIn₂ (structure by analogy)", "solid Zr₃Ir₂In₃ from OQMD", "solid MgZrIr₂ from the Materials Project"]}}, "structure": {"cell": {"a": 6.596}, "sites": [["Mg", "4a", 0, 0, 0], ["Zr", "4c", 0.25, 0.25, 0.25], ["Ir", "4b", 0.5, 0.5, 0.5], ["In", "4d", 0.75, 0.75, 0.75]], "relaxed_in": "r²SCAN", "starting_structure": "a calculated one from the Open Quantum Materials Database"}, "ground_state": {"method": "r²SCAN", "program": "our DFT code", "energy_above_hull_meV_per_atom": 28, "magnetic_order": "none"}, "notes_on_the_results": {"notes": ["Aligned by the mean electrostatic potential, HSE06's valence-band top lies 0.20 eV below r²SCAN's, and its conduction-band bottom 0.02 eV above r²SCAN's, whose gap is 0.88 eV with the supercell's settings. These values leave out spin–orbit coupling, which narrows the ground state's gap by 0.02 eV. Unless it is said below, a deep level stays put while those edges move, so its depth changes by that edge's shift.", "The level (−1/−2) isn't settled: at a charge of −1, its hole might trap itself in so polar a crystal, and no distortion that would trap it was calculated. It isn't known whether the defect can turn positive.", "At a charge of −2, its 4 nearest Zr (at first 2.86 Å away) move about 0.2 Å inwards, its 4 nearest In (at first 2.86 Å away) move about 0.1 Å inwards, and its 6 nearest Ir (at first 3.30 Å away) move about 0.05 Å outwards.", "These energies put the crystal 28 meV per atom above its competing phases of other formulas, which is within the functional's error, so it is taken as level with them, which narrows the chemical potentials' range or fixes them.", "These further numbers aren't settled. With a calculated band mass of 0.71 free-electron masses, a hydrogen-like model would bind the hole at a charge of −1 by roughly 0.031 eV.", "Whether a charge more positive than −1 is stable isn't known, since that turns on an energy that this method can't give.", "These numbers aren't settled, and are only for information. With the Fermi level at the valence-band top, the formation energy came out at 0.57 eV or less at a charge of 0 and 0.58 eV or less at −1. A bound isn't a run's energy, but that of the next charge with a weakly bound carrier added.", "With the Fermi level less than 0.80 eV below the conduction-band bottom its energy is below zero, so it would form until it had pushed the Fermi level back."], "on_the_method": {"known_error": "This sort of defect wasn't checked systematically, but donors' levels deeper than 0.1 eV were 0.4 eV from measured ones on average, and anion vacancies' 0.6 eV; formation energies were 0.5 eV off for Schottky and Frenkel pairs, nearly all in halides, and a like calculation of neutral oxygen vacancies was 0.8 eV off."}}, "run_times": {"this_property": ["Our DFT code, r²SCAN single point (4 atoms, 5×5×5 k-mesh): 4 s on 4 vCPUs (AMD EPYC).", "Our DFT code, HSE06 single point with band energies (4 atoms, 6×6×6 k-mesh, bands at 2 k-points): 23 s on 16 vCPUs (AMD EPYC).", "Our DFT code, r²SCAN single point with band energies (4 atoms, 7×7×7 k-mesh, bands at 4 k-points): 3 s on 4 vCPUs (AMD EPYC).", "Our DFT code, r²SCAN DFPT Γ-point phonons, permittivity and Born charges with their ground state (4 atoms, 6×6×6 k-mesh, further k-points of its own for the field's response): 15 s on 4 vCPUs (AMD EPYC).", "pydefect, finite-size charge corrections, 7 runs: 2 to 3 s each on 4 vCPUs (AMD EPYC), summing to 17 s.", "Its runs, timed or not, include those on the perfect crystal, and any on an element, but not those behind its hull of competing phases."]}}